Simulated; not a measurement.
{"formula": "RbAgPuBr6", "space_group": "P-31c", "property": "electric field gradients and quadrupole couplings", "method": {"name": "r²SCAN+U (U = 1 eV on Pu)", "program": "dft", "known_error": "In our tests on 74 crystals, none a known magnet or with a U, 83 quadrupole couplings lay typically 10% from the measured ones, but small ones can be far off, and in four salts with nearly degenerate d orbitals Fe's Mössbauer splittings were mostly 1.6 to 3 times too large."}, "notes": ["The gradients are for atoms at rest. Vzz is the tensor's principal value of largest size. A coupling is the size of eQVzz/h, for the isotope's tabulated quadrupole moment Q (Stone, IAEA, INDC(NDS)-0833, 2021).", "Spin–orbit coupling is left out, which can move the gradients at and beside Pu. In our tests it moved some heavy elements' by next to nothing, and Bi's in Bi₂Se₃ by over half.", "The remaining notes are on the crystal's structure and ground state.", "The ground state's two gaps alone don't show whether spin–orbit coupling has inverted the bands.", "r²SCAN+U can choose the wrong magnetic order, or give one to a crystal that really has none."], "caution": "The crystal's structure or ground state is in some doubt; see the notes after the results.", "values": {"sites": {"Rb": {"Vzz_1e21_V_per_m2": -1.9, "asymmetry": 0.17, "isotope": "87Rb", "quadrupole_coupling_size_MHz": 6.13, "highest_NQR_line_MHz": 3.08}, "Ag": {"Vzz_1e21_V_per_m2": 0.93, "asymmetry": 0.57}, "Pu": {"Vzz_1e21_V_per_m2": null}, "Br": {"Vzz_1e21_V_per_m2": -12.2, "asymmetry": 0.77, "isotope": "79Br", "quadrupole_coupling_size_MHz": 91.0, "highest_NQR_line_MHz": 49.8}}}, "structure": {"cell": {"a": 7.233, "c": 15.463}, "sites": [["Rb", "2b", 0, 0, 0], ["Ag", "2c", "1/3", "2/3", 0.25], ["Pu", "2d", "2/3", "1/3", 0.25], ["Br", "12i", 0.0106, 0.3649, 0.6458]], "relaxed_in": "r²SCAN+U (U = 1 eV on Pu)", "starting_structure": "a calculated one from the Alexandria database"}, "ground_state": {"method": "r²SCAN+U", "program": "dft", "energy_above_hull_meV_per_atom": 25, "magnetic_order": "ferromagnetic", "kind_of_order_is_decided_in_this_method": false}, "notes_on_the_results": {"notes": ["In 10²¹ V/m², Vzz comes out as −18.7 (asymmetry 0.34) at Pu. That isn't given as a value, since the f shell may be partly filled, and this calculation can't be relied on for which of its orbitals are filled.", "By Löwdin's projections, Br's p orbital along the axis of Vzz holds 1.86 electrons, and the two across it 1.77 each on average. These counts move charge from anions to cations, so they compare only between sites with like neighbours, and to about 0.03 electron. In our tests an imbalance of under 0.2 electron followed the gradient poorly.", "The gradients are those of the magnetic state, whose order, uneven filling of the orbitals or slight distortion can give a site a gradient or an asymmetry that the structure's symmetry forbids. Where it makes a site's atoms differ, the largest is given. Vzz runs from −12.2 to −11.1 at Br. An NQR line leaves out the hyperfine field of that order, which would split it.", "The remaining notes are on the crystal's structure and ground state.", "The ground state's moments on plutonium are the spins alone, without the orbital moments that spin–orbit coupling brings. The real moments on plutonium, and their order, may be quite different, or they may vanish.", "The magnetic order is undecided, since the lowest states are too close to rank with confidence. The spins lie 7.2 Å or more apart and hardly couple, so they would be paramagnetic at all but the lowest temperatures.", "An order of the f orbitals strains the crystal by up to 1.1% and shifts atoms by up to 0.05 Å, which is averaged out in the structure that is given.", "The electrons with a U may settle in several states, and this is the lowest that a search found in this cell. An order of f orbitals can distort a crystal far more here than it really does."]}, "run_times": {"this_property": ["r²SCAN+U single point with electric field gradients (18 atoms, 60 k-points, spin-polarised): 45 s on 16 vCPUs (Intel Xeon).", "r²SCAN+U single point (18 atoms, 60 k-points, spin-polarised): 83 s on 16 vCPUs (Intel Xeon).", "Together these used 34 vCPU-minutes."]}}